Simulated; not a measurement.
{"material": "amorphous In₅₃Ga₄₇ oxide", "family": "amorphous oxide semiconductors", "design": {"base": "Ga", "second": "In", "second_percent": 53, "third": null, "third_percent": 0, "fourth": null, "fourth_percent": 0}, "nominal_atomic_percent": {"Ga": 18.8, "In": 21.2, "O": 60.0}, "method": "The learned potential PET-MAD-S 1.6 cooled 6 melts of about 100 atoms (starting temperature 3200 to 3500 K) at 70 to 78 K/ps, with its pressure corrected to DFT's, to 45% of their starting temperature, and then to 300 K in a few ps. r²SCAN+rVV10 then relaxed each glass's atoms and volume at 0 K. Springs kept the hot anions from pairing. So fast a quench leaves more disorder than a real glass has, and the composition may really crystallise or unmix. VASP then calculated the cells in r²SCAN+rVV10 at one k-point, without spin. A cell counts as relaxed if no force is over 0.15 eV/Å. A learned potential proposes how the ions follow a strain or a field, and directions in which it slides are pinned. That can leave one cell's modulus a fifth too high. The moduli are Voigt's averages, an upper bound. Neighbours are counted within 1.32 times the cation's usual distance to its three nearest anions, and their means are over the cations. The mean bond length averages each kind of bond's median. The formation energy is from the elements' crystals and molecules, whose runs had their own cutoff and k-meshes, with no correction. The electrons' responses are plain r²SCAN's. ε∞ is from our DFT code, by perturbation theory on a 3×3×3 mesh, with the cells as VASP had relaxed them. The ions' part of κ is VASP's, with Born charges from a finite field at one k-point. The spectrum is VASP's, of independent electrons on a 3×3×3 mesh, with the empty bands raised by HSE06's shift. Tauc's line is fitted where α is 30,000 to 200,000 per cm, and no gap is given where it ends well below the cells' lowest transitions. The index is at 633 nm, from our DFT code's ε∞, with that spectrum's dispersion.", "check_against_measurements": {"summary": "Against measurements on dense films and bulk glasses of oxides and oxynitrides, this method's mean error, and its root-mean-square error in a change, were: density 1% low and 5% (45 cases); Young's modulus 18% low and 21% (29 cases); index 1% high and 3% (34 cases); dielectric constant κ 3% low and 37% (76 cases); Tauc gap 13% low and 23% (31 cases, and 1 with no value). Over amorphous materials of all sorts, they were 1% high and 2% for 50 bond lengths, and 1% high and 13% for 53 coordination numbers. No formation energy or thermal conductivity was compared. Those cases had ε∞ from VASP's finite field at one k-point, so the index and κ with our DFT code's ε∞ haven't been compared with measurements.", "properties": {"density": {"bar": "met", "least_change_taken_as_resolved": "12%"}, "Young's modulus": {"bar": "missed, with an error in a change of 21% (23% among films), against a bar of 11% and 64% for predicting no change", "least_change_taken_as_resolved": "26%"}, "refractive index": {"bar": "missed, with an error in a change of 4.1% among films, against a bar of 3.5% and 19% for predicting no change", "least_change_taken_as_resolved": "7%"}, "dielectric constant κ": {"bar": "missed, with an error in a change of 37% (45% among films), against a bar of 15% and 90% for predicting no change", "least_change_taken_as_resolved": "57%"}, "mean bond length": {"bar": "missed, with an error in a change of 2.7% among films, against a bar of 2% and 22% for predicting no change", "least_change_taken_as_resolved": "4%"}, "mean coordination number": {"bar": "missed, with an error in a change of 13% (15% among films), against a bar of 10% and 69% for predicting no change", "least_change_taken_as_resolved": "17%"}}}, "density_g_per_cm3": {"mean": 6.203, "standard_error": 0.087, "cells": 5}, "youngs_modulus_gpa": {"mean": 115.288, "standard_error": 6.026, "cells": 5}, "refractive_index": {"mean": 2.058, "standard_error": 0.014, "cells": 3}, "static_dielectric_constant": {"mean": 13.934, "standard_error": 0.316, "cells": 3}, "mean_coordination": {"mean": 5.22, "standard_error": 0.091, "cells": 5}, "mean_bond_length_angstrom": {"mean": 2.053, "standard_error": 0.008, "cells": 5}, "formation_energy_ev_per_atom": {"mean": -1.888, "standard_error": 0.004, "cells": 5}, "reuss_lower_bound_on_youngs_modulus_gpa": 107.343, "neighbours": {"Ga": {"O": {"number": 4.66, "median_distance_angstrom": 1.904}}, "In": {"O": {"number": 5.717, "median_distance_angstrom": 2.16}}, "O": {"Ga": {"number": 1.46, "median_distance_angstrom": 1.904}, "In": {"number": 2.02, "median_distance_angstrom": 2.16}}}, "notes_on_the_results": {"remarks": ["Cell 3 gave no relaxation. The relaxation stalled.", "HSE06's highest filled and lowest empty levels at Γ, which may be a defect's, lie 2.57, 2.71, 2.59 eV apart in the cells. It puts the six levels on each side of the gap 1.12 eV further apart, on average, than r²SCAN does.", "No Tauc gap is given, since the fitted line ends below the cells' lowest transitions.", "The cells' own indices are 2.033, 2.060, 2.082, and those cells' mean density is 6.127 g/cm³."]}, "run_times": ["r²SCAN response to a field in our DFT code, 3 runs (100 atoms): 27 to 28 s each on one H100."]}